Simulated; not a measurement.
{"formula": "NdRh3C", "space_group": "Pm-3m", "property": "Seebeck coefficient against doping and temperature", "of": {"carriers": "electrons"}, "method": {"name": "Boltzmann equation at a constant relaxation time, on HSE06's bands without spin–orbit coupling, as our own script fitted them to its levels and r²SCAN's", "program": "Our DFT code and BoltzTraP2 26.3.1", "known_error": "In our tests on five undoped semimetals at 300 K, it had the wrong sign in two, and missed the measured coefficients by 8 to 79 μV/K, while it gave another, Fe₂VAl, a false gap of about 1 eV. In later tests with our DFT code on ScAs and WSi₂, whose bands overlap by over 1 eV, it had the right signs, and missed their small coefficients by up to 7 μV/K. Our only test on a doped crystal whose bands overlap by over 0.1 eV in r²SCAN was Cu₃SbSe₄, which is really a semiconductor, and there it missed measured coefficients by up to 370 μV/K. Those tests were with spin–orbit coupling."}, "notes": ["Each mass is that of one parabolic band with as many electrons and the same conductivity or Seebeck coefficient. Those are of the electrons alone, and count the undoped crystal's own among them.", "While one sign of carrier conducts, the coefficient depends on how the relaxation time changes with energy, and not on its length. The second set of values has scattering in proportion to the density of states, which in doped crystals missed measurements by more, nearly always falling short, and sometimes had the wrong sign. Among undoped semimetals it had the measured sign in CoSi, NbP, NbAs, TaAs and ScAs, but on r²SCAN's bands not in Fe₂VAl.", "Doping only moves the Fermi level in the static crystal's bands, which is crude at 10²¹ per cm³. Phonon drag and polarons are left out, and whether the crystal can be so doped or so heated isn't calculated.", "The remaining notes are on the crystal's structure and ground state.", "Nd is calculated as trivalent, with its 4f electrons held in the core, so their moment and levels are left out. Its PAW file is pslibrary's, regenerated with an added f projector that was set by agreement with VASP."], "caution": "Some of these results are doubtful; see the notes after them.", "values": {"net_doping_per_cm3": [1e+18, 1e+19, 1e+20, 1e+21], "seebeck_coefficient_microvolt_per_K": {"300 K": [-5, -5, -5, -5], "600 K": [-8, -8, -9, -11], "900 K": [-9, -9, -10, -15]}, "seebeck_coefficient_with_scattering_by_density_of_states_microvolt_per_K": {"300 K": [4, 4, 5, 9], "600 K": [9, 9, 10, 16], "900 K": [12, 13, 13, 22]}, "conductivity_over_relaxation_time_1e18_per_ohm_m_s": {"300 K": [160, 160, 160, 180], "600 K": [160, 160, 160, 180], "900 K": [160, 160, 170, 180]}, "undoped_seebeck_coefficient_microvolt_per_K": {"300 K": -5, "600 K": -8, "900 K": -9}, "undoped_seebeck_coefficient_with_scattering_by_density_of_states_microvolt_per_K": {"300 K": 4, "600 K": 9, "900 K": 12}, "undoped_conductivity_over_relaxation_time_1e18_per_ohm_m_s": {"300 K": 160, "600 K": 160, "900 K": 160}, "undoped_carriers_of_each_sign_per_cm3": {"300 K": 1.3e+21, "600 K": 1.3e+21, "900 K": 1.3e+21}, "fermi_level_above_the_conduction_band_bottom_eV": {"300 K": [0.36, 0.36, 0.38, 0.49], "600 K": [0.36, 0.36, 0.37, 0.48], "900 K": [0.35, 0.35, 0.36, 0.47]}, "conductivity_mass_in_electron_masses": {"300 K": [0.7, 0.7, 0.7, 0.76], "600 K": [0.71, 0.71, 0.72, 0.78], "900 K": [0.74, 0.74, 0.74, 0.8]}, "seebeck_mass_in_electron_masses": {"300 K": [1.1, 1.1, 1.1, 1.1], "600 K": [1.1, 1.1, 1.1, 1.1], "900 K": [1.2, 1.2, 1.2, 1.2]}, "highest_power_factor_over_relaxation_time_1e10_W_per_m_K2_s": {"300 K": 0.54, "600 K": 2.0, "900 K": 3.9}, "doping_at_that_power_factor_per_cm3": {"300 K": 9e+20, "600 K": 1e+21, "900 K": 1e+21}, "seebeck_coefficient_at_that_power_factor_microvolt_per_K": {"300 K": -6, "600 K": -11, "900 K": -15}, "overlap_of_these_bands_eV": 2.19}, "structure": {"cell": {"a": 4.204}, "sites": [["Nd", "1a", 0, 0, 0], ["Rh", "3c", 0, 0.5, 0.5], ["C", "1b", 0.5, 0.5, 0.5]], "relaxed_in": "r²SCAN", "starting_structure": "a calculated one from the Materials Project"}, "ground_state": {"method": "r²SCAN", "program": "our DFT code", "energy_above_hull_meV_per_atom": 0, "magnetic_order_without_4f_moments": "none"}, "notes_on_the_results": {"notes": ["The bands are r²SCAN's, corrected by a fit to HSE06's own levels at 78 k-points. Near the edges the fit misses a point that is left out of it by about 10 meV, on average.", "The bands have an overlap of 2.19 eV, against an overlap of 1.67 eV in r²SCAN. A narrow gap or an overlap can change much with the method, and these results with it. The 4f electrons of Nd are held in the core. That leaves out their moments, which would scatter the carriers, and their levels, which may lie in the gap and trap them.", "Within 0.3 eV of their bottom, the conduction bands have minima at Γ (one valley, shared by 2 bands).", "These bands leave out spin–orbit coupling, which our DFT code can't give with the PAW files that we made to hold 4f in the core. It would change the coefficient wherever it splits or moves a band's edge, and may well split the electrons', which several bands share. In VASP's r²SCAN, the bands have an overlap of 1.60 eV with it, and an overlap of 1.67 eV without.", "BoltzTraP2 interpolated the bands from 645 k-points that symmetry leaves distinct, and misses further points in and around the overlap by about 3 meV.", "If the real crystal has a gap, even HSE06 may leave it too narrow or closed, since the structure was relaxed without one, which can move the bonds that set it.", "The undoped crystal's own electrons and holes change the coefficient by 10 μV/K or more up to 10²¹ per cm³ at 300 K, up to 10²¹ at 600 K and up to 10²¹ at 900 K, and the second set's often at heavier doping and lower temperature too. Those values hang on the overlap, and on giving electrons and holes the same relaxation time.", "The undoped values hang on the overlap, and the coefficient above all on the assumption that electrons and holes have the same relaxation time. At 300, 600 and 900 K the two sets disagree even in its sign, so the bands alone don't settle it.", "The highest power factor is sought among the dopings of 10¹⁷ to 10²¹ per cm³ that give the coefficient the carriers' own sign, and leave the Fermi level within 0.5 eV of the overlap. At 600 and 900 K it is still rising at one of those limits. At 300, 600 and 900 K its coefficient is under 100 μV/K in size, so the carriers' own conduction of heat would leave a poor thermoelectric."]}, "run_times": {"this_property": ["Our DFT code, r²SCAN single point with band energies, 8 runs (5 atoms, 686 k-points): from 9 s (bands at 8 k-points) to 19 s (bands at 257 k-points) on 4 vCPUs (Intel Xeon), summing to 1.8 min.", "Gaussian-process model of a hybrid's correction to the bands, 4 runs: 2 s each on 4 vCPUs (AMD EPYC), summing to 8 s.", "Our DFT code, HSE06 single point with band energies, 3 runs (5 atoms, 5×5×5 k-mesh, light settings): from 61 s (bands at 20 k-points) to 82 s (bands at 28 k-points) on 16 vCPUs, summing to 3.5 min.", "BoltzTraP2, band interpolation and Boltzmann transport (5 atoms, 10 bands, 645 irreducible k-points): 31 s on 4 vCPUs (AMD EPYC).", "BoltzTraP2, band interpolation and search for valleys (5 atoms, 10 bands, 645 irreducible k-points): 24 s on 4 vCPUs (AMD EPYC).", "Together these used 67 vCPU-minutes."]}}